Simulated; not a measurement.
{"formula": "RbAsCl6", "space_group": "F-43m", "property": "orbital make-up of the electronic states", "method": {"name": "r²SCAN+rVV10, with Löwdin's projections of the states", "program": "our DFT code", "known_error": "In our tests on 61 crystals, our DFT code and VASP agreed within 0.05 eV on a centre and 1 point on a share nine times in ten, but another choice of orbitals often changes a share by 10 to 60% of itself, and typically moves a centre by 0.1 eV, or by 0.3 for an early metal's d and 0.7 for a metal's p."}, "notes": ["Our DFT code projects the states on free atoms' orbitals, made orthogonal by Löwdin's method, and our own script averages over energy, so counts and shares are approximate.", "A shell's centre is the mean energy of the middle 80% of its filled states, over all its element's atoms, and its marks are the means around their 10% and 90% points. Its count includes its share of the bonds, so a formally empty shell has one too.", "Energies are from the valence-band top, and states are counted down to −17 eV. A shell may have gaps between its marks, so its centre is a mean and needn't be a level. Weight in a distant band can pull a mark far out, and the centre too.", "The shares of the highest filled and the lowest empty state are means over any states that are degenerate with them. Those within 0.3 eV can differ, since a flatter band nearby can outweigh that state.", "The rest of the states lies in shells that aren't named, such as most elements' outer s, or in no orbital, as between the atoms. Most metals' empty p shells aren't projected on, so their neighbours' counts and shares take in part of that weight.", "These states are calculated without spin–orbit coupling, which would split Rb 4p."], "caution": "The crystal's structure or ground state is in some doubt; see the notes after the results.", "structure": {"cell": {"a": 9.745}, "sites": [["Rb", "4a", 0, 0, 0], ["As", "4c", 0.25, 0.25, 0.25], ["Cl", "24g", 0.0177, 0.25, 0.25]], "relaxed_in": "r²SCAN+rVV10", "starting_structure": "a calculated one, made by putting other elements into a structure from the Materials Project or the Crystallography Open Database and relaxing it with the learned potential PET-OMat"}, "values": {"filled_shells": {"Rb 4p": {"electrons_per_atom": 6.0, "centre_eV": -8.49, "lower_mark_eV": -8.5, "upper_mark_eV": -8.4}, "As 4s": {"electrons_per_atom": 1.4, "centre_eV": -12.29, "lower_mark_eV": -16.4, "upper_mark_eV": -9.4}, "As 4p": {"electrons_per_atom": 2.4, "centre_eV": null, "lower_mark_eV": null, "upper_mark_eV": -4.6}, "Cl 3p": {"electrons_per_atom": 5.4, "centre_eV": -1.62, "lower_mark_eV": -4.3, "upper_mark_eV": -0.3}}, "shares_within_0.3_eV_of_the_valence_band_top_percent": {"Cl 3p": 100}, "shares_within_0.3_eV_of_the_conduction_band_bottom_percent": {"Cl 3p": 66, "As 4s": 28, "the rest": 6}, "shares_of_the_highest_filled_state_percent": {"Cl 3p": 100}, "shares_of_the_lowest_empty_state_percent": {"Cl 3p": 65, "As 4s": 29, "the rest": 7}}, "ground_state": {"method": "r²SCAN+rVV10", "program": "our DFT code", "energy_above_hull_meV_per_atom": 23, "magnetic_order": "none"}, "notes_on_the_results": {"notes": ["Part of As 4p lies far down, among the s bands, which pull its lower mark down to −14.5 eV, and can pull its centre too, which comes out at −7.55 eV, so neither is given as a value.", "The highest energy at which Rb 4p holds most of the states is −8.37 eV, and the next band begins 3.25 eV above that.", "The remaining notes are on the crystal's structure and ground state.", "The crystal lies 23 meV per atom above another structure of this formula, one built by analogy with a form of CsAsCl₆, in space group C2/c.", "At its size, the gap in r²SCAN+rVV10 is typically 20 to 40% too narrow, by our tests, and can be under half the real one."]}, "run_times": {"this_property": ["Our DFT code, r²SCAN+rVV10 single point with density of states (8 atoms, 5×5×5 k-mesh, 10×10×10 k-mesh for the density of states): 22 s on 16 vCPUs (Intel Xeon)."]}}